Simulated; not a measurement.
{"formula": "Sr2BeO3", "space_group": "Cmce", "property": "Bader charges", "method": {"name": "r²SCAN, with Bader's analysis of the density", "program": "our DFT code", "known_error": "In our tests on over 100 crystals, our DFT code's and VASP's mean charges of an element differed by 0.01 e in the median, and by about 0.3 e at most, in perchlorates, where our DFT code's match a calculation with all the electrons."}, "notes": ["Sites are numbered by element in the order of the structure's list, and are given only where an element's atoms differ by 0.05 e or more.", "A Bader charge is not an oxidation state: in a salt it's usually smaller, and in an alloy it also counts how the atoms share the space.", "Our own script averages the atoms' charges, and gives any maximum of the density on a bond between two like atoms of a non-metal or metalloid to those atoms.", "The remaining notes are on the crystal's structure and ground state.", "The gap in r²SCAN is typically 20 to 30% too narrow, by our tests."], "values": {"mean_charges_e": {"Sr": 1.55, "Be": 1.75, "O": -1.62}, "charges_of_unlike_sites_e": {"O1": -1.67, "O2": -1.59, "O3": -1.6}, "mean_basin_volumes_Å3": {"Sr": 16.2, "Be": 1.4, "O": 15.2}}, "structure": {"cell": {"a": 5.264, "b": 10.491, "c": 11.51}, "sites": [["Sr", "8f", 0, 0.0586, 0.1487], ["Sr", "8f", 0, 0.1463, 0.5769], ["Be", "8f", 0, 0.2446, 0.3308], ["O", "8e", 0.25, 0.2693, 0.25], ["O", "8f", 0, 0.0822, 0.3666], ["O", "8f", 0, 0.1584, 0.9479]], "relaxed_in": "r²SCAN", "starting_structure": "a calculated one from the Alexandria database"}, "ground_state": {"method": "r²SCAN", "program": "our DFT code", "energy_above_hull_meV_per_atom": 15, "magnetic_order": "none"}, "run_times": {"this_property": ["Our DFT code, r²SCAN single point with Bader charges (24 atoms, 144 k-points): 9 s on 16 vCPUs (Intel Xeon)."]}}